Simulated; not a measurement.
{"subject": "Diffusion of one Mn adatom on Ag(100)", "series": ["Adatoms on Ag(100), in which the adatom changes", "Mn adatoms on metals' fcc (100) faces, in which the substrate's metal changes"], "substrate": "The cell has Ag₈₀ and one adatom, in 11.53 × 11.53 Å at 90°, and is 23.7 Å high. It was cut from the fcc crystal (a = 4.077 Å in r²SCAN+rVV10), with close-packed rows along x, and its lowest 32 atoms are held. The clean slab was relaxed in each semilocal method, also from one random shake, which found nothing lower by over 0.02 eV. No other reconstruction was tried, whatever the real face does.", "method": {"r²SCAN+rVV10": "Plane-wave PAW in the DFT code, with a cutoff of 510 eV (the middle of a smooth one), 3 × 3 k-points centred on Γ, Gaussian smearing of 0.15 eV extrapolated to zero, and a dipole correction. Spin is collinear, with a free moment. Each site and saddle is converged to 0.03 eV/Å on DFT's own forces, and each saddle's DFT curvature along its path is negative or nearly zero, unless a doubt says otherwise. Forces had an SCF tolerance of 1e-6 eV an atom, which is looser than the default. Each energy had the default, and the program's search for lower electronic states.", "PBEsol": "Converged in the same way at its own lattice constant (-0.6%), with a cutoff of 420 eV. Its points began at r²SCAN+rVV10's, and it had no search of its own for other sites or paths.", "RPBE": "Converged in the same way at its own lattice constant (+3.3%), with a cutoff of 420 eV. Its points began at r²SCAN+rVV10's, and it had no search of its own for other sites or paths.", "search": "The learned potential PET-OMat-S v1.0.0, corrected to this case's 16 r²SCAN+rVV10 points, proposed the structures. From 4 unlike places it found 1 site and traced 1 path between sites, and 2 exchanges with one surface atom, of which DFT followed the lowest if it came within about 0.6 eV of the hops. Every energy here is DFT's, but which sites a saddle joins, and the stability of each point in other directions, rest on that corrected potential.", "left_out": "The energies have no zero-point or thermal part, and no spin–orbit coupling. The cell is neutral, and the surface has no defects but those named."}, "known_errors": ["Against 87 measured barriers on flat faces, mostly of metals, r²SCAN+rVV10's median error is 26% (0.08 eV), more often too high than too low, which misses our mark of 20%. Between cases that share an adatom or a substrate and differ by over 0.1 eV, it has the right order in 169 of 186 pairs, with a mean error of 47% of the mean difference. The measurements have errors too, and those of different laboratories sometimes differ severalfold. On the 67 that all three have, the median errors are 25% in r²SCAN+rVV10, 26% in PBEsol and 19% in RPBE.", "Against 26 measured adsorption energies of metal atoms, nearly all on metals, r²SCAN+rVV10's median error is 26% (0.53 eV; always guessing the measured median gives 15%), and it binds too strongly in 21. That misses our mark of 10%.", "A harder search from other starts, begun on another potential, was made for 24 random cases of this sort. It changed none of 31 barriers by over 0.03 eV, and 2 more had a value in only one of the searches. Rearranged structures are only met by chance, and it met one over 0.1 eV below the usual search's lowest in 1 of those cases. In one its lowest site was 1.6 eV (20%) higher.", "In 15 random cases on flat metals, two more layers with a finer k-mesh and more vacuum changed barriers by a mean of 0.01 eV (2% of their mean size) and at most 0.03 eV, and adsorption energies by a mean of 0.04 eV (1% or less of their mean size) and at most 0.14 eV. In 1 case the larger cell gave no barrier. In one more the two cells' lowest sites were unlike structures, 2.8 eV apart.", "In 11 random cases on flat metals, a wider cell changed barriers by a mean of 0.01 eV (3% of their mean size) and at most 0.07 eV, and adsorption energies by a mean of 0.04 eV (1% of their mean size) and at most 0.11 eV. In one more the two cells' lowest sites were unlike structures, 1.1 eV apart."], "meanings": "An adsorption energy is from the clean slab and the free atom, and is negative where the atom binds. A barrier for hopping is the highest saddle on the lowest route that was found from the adatom's lowest site to a copy of it, less that site's energy. A structure counts as rearranged, and not as a site, if an atom of the slab has left its place, or if the adatom lies over 2 Å below where it would touch the slab from above (by covalent radii). In an exchange the adatom takes a surface atom's place, and that atom becomes the adatom. Its barrier also counts from the lowest site.", "energies_eV": {"barrier for hopping, in the easiest direction": {"r²SCAN+rVV10": 0.474, "PBEsol": 0.587, "RPBE": 0.462}, "barrier for exchange with a surface atom": {"r²SCAN+rVV10": 0.595, "PBEsol": 0.567, "RPBE": 0.333}, "adsorption energy": {"r²SCAN+rVV10": -2.3, "PBEsol": -2.559, "RPBE": -1.707}}, "agreement_between_methods": ["The barrier for hopping spans 0.125 eV among these 3 methods, or 25% of their mean size.", "The adsorption energy spans 0.852 eV among these 3 methods, or 39% of their mean size.", "Of the easiest hop and exchange, the easiest hop is lower in r²SCAN+rVV10, while exchange is lower in PBEsol and RPBE.", "They agree on the sign of each energy that more than one of them gives."], "rates_per_second": {"about": "At 25, 100, 250 and 400 °C, for crossing one copy of that saddle from the site that its barrier counts from, by transition-state theory with no tunnelling or recrossing. Every method takes r²SCAN+rVV10's prefactors, which treat the adatom alone, on a held slab, as a quantum harmonic oscillator. The prefactors haven't been checked against measurements, and an error of 0.1 eV in a barrier changes a rate 49-fold at 25 °C and 5.6-fold at 400 °C.", "hopping, in the easiest direction": {"prefactor": "3.3e12, 3.3e12, 3.3e12, 3.3e12 (from vibrations of 3.3, 3.3 and 4.2 THz at the site, and 3.0 and 4.7 THz across the saddle)", "r²SCAN+rVV10": "3.2e4, 1.3e6, 9.0e7, 9.3e8", "PBEsol": "4.0e2, 3.9e4, 7.3e6, 1.3e8", "RPBE": "5.1e4, 1.9e6, 1.2e8, 1.1e9", "fastest_over_slowest": "1.3e2, 49, 16, 8.6"}, "exchange with a surface atom": {"prefactor": "3.3e12, 3.3e12, 3.3e12, 3.3e12 (assumed to be that for hopping in the easiest direction, so these rates may be tenfold off or more)", "r²SCAN+rVV10": "2.9e2, 3.0e4, 6.1e6, 1.2e8", "PBEsol": "8.6e2, 7.3e4, 1.1e7, 1.9e8", "RPBE": "7.8e6, 1.1e8, 2.0e9, 1.1e10", "fastest_over_slowest": "2.7e4, 3.5e3, 3.3e2, 92"}}, "routes_in_r²SCAN+rVV10": {"barrier for hopping, in the easiest direction": "Routes of this height span the whole plane. On the corrected potential one of them has 1 move, of 2.9 Å, and advances by (2.9, 0.0) Å.", "barrier for exchange with a surface atom": "On the corrected potential the Ag atom that is pushed out ends 4.0 Å from where the adatom was."}, "sites_and_saddles_in_r²SCAN+rVV10": {"lowest site": {"place": "a fourfold hollow", "nearest_neighbours_A": "4 Ag at 2.70", "height_over_the_clean_slab's_outermost_atom_A": 1.73, "most_displaced_atom_of_the_slab": "Ag, by 0.05 Å", "adatom's_Bader_charge_e": 0.57, "adatom's_Hirshfeld_moment_muB": 4.98, "cell's_moment_muB": 5.39, "change_in_the_work_function_eV": -0.21, "atoms_around_the_adatom_A": "Mn 0.00 0.00 0.00; Ag 1.47 1.47 -1.71; Ag 1.47 -1.47 -1.71; Ag -1.47 -1.47 -1.71; Ag -1.47 1.47 -1.71; Ag 0.00 0.00 -3.75"}, "saddle of the hop": {"energy_over_the_lowest_site_eV": 0.474, "place": "a bridge", "nearest_neighbours_A": "2 Ag at 2.60", "height_over_the_clean_slab's_outermost_atom_A": 2.07, "most_displaced_atom_of_the_slab": "Ag, by 0.08 Å", "adatom's_Bader_charge_e": 0.51, "adatom's_Hirshfeld_moment_muB": 5.19, "cell's_moment_muB": 5.55, "change_in_the_work_function_eV": -0.29, "adatom's_rough_share_of_the_motion_along_the_path": 0.96, "atoms_around_the_adatom_A": "Mn 0.00 0.00 0.00; Ag -1.50 0.00 -2.12; Ag 1.51 0.00 -2.12; Ag -1.44 2.85 -2.03; Ag 1.44 -2.85 -2.03; Ag 1.44 2.85 -2.03; Ag -1.44 -2.85 -2.03"}, "saddle of the exchange": {"energy_over_the_lowest_site_eV": 0.595, "nearest_neighbours_A": "3 Ag at 2.58, 1 Ag at 2.81, 1 Ag at 3.08", "height_over_the_clean_slab's_outermost_atom_A": 1.11, "most_displaced_atom_of_the_slab": "Ag, by 1.49 Å, with its neighbours 1 Mn at 2.58, 2 Ag at 2.62, 2 Ag at 2.95 Å", "adatom's_Bader_charge_e": 0.68, "adatom's_Hirshfeld_moment_muB": 4.73, "cell's_moment_muB": 4.94, "change_in_the_work_function_eV": -0.09, "adatom's_rough_share_of_the_motion_along_the_path": 0.37, "atoms_around_the_adatom_A": "Mn 0.00 0.00 0.00; Ag -1.82 -1.82 -0.19; Ag -1.12 2.03 -1.15; Ag 2.03 -1.12 -1.15; Ag 1.84 1.84 -1.08; Ag 0.39 0.39 -3.03; Ag 0.46 -2.45 -3.08; Ag -2.45 0.46 -3.08"}, "end of the exchange": {"nearest_neighbours_A": "1 Ag at 2.69, 1 Ag at 2.80, 2 Ag at 2.83, 2 Ag at 2.86, 1 Ag at 2.87, 2 Ag at 2.94", "height_over_the_clean_slab's_outermost_atom_A": -0.04, "most_displaced_atom_of_the_slab": "Ag, by 2.65 Å, with its neighbours 1 Mn at 2.69, 2 Ag at 2.73, 1 Ag at 2.77 Å", "place": "in the place of the atom that it pushed out", "adatom's_Bader_charge_e": 0.78, "adatom's_Hirshfeld_moment_muB": 4.52, "cell's_moment_muB": 4.65, "change_in_the_work_function_eV": -0.13, "atoms_around_the_adatom_A": "Mn 0.00 0.00 0.00; Ag -1.41 -1.41 1.81; Ag 1.41 1.41 -1.96; Ag 1.41 -1.46 -1.97; Ag -1.46 1.41 -1.97; Ag -0.02 2.86 0.02; Ag 2.86 -0.02 0.02; Ag -1.46 -1.46 -1.99; Ag 0.02 -2.93 0.05; Ag -2.94 0.02 0.05; Ag -0.02 -0.02 -4.01; Ag 2.85 2.85 0.03; Ag 2.87 -2.90 0.03; Ag -2.90 2.87 0.03; Ag -2.93 -2.92 0.06"}}, "clean_surface": {"work_function_eV": {"r²SCAN+rVV10": 4.29, "PBEsol": 4.39, "RPBE": 4.06}, "top_layer's_d_band_centre_from_the_Fermi_level_eV": {"r²SCAN+rVV10": {"Ag": -4.38}}}, "free_atom": {"moment_muB": {"r²SCAN+rVV10": 5.0, "PBEsol": 5.0, "RPBE": 5.0}}, "run_times": ["r²SCAN+rVV10 relaxation of a bulk metal in the DFT code (1 atoms): 8 s on 8 vCPUs (AMD EPYC).", "r²SCAN+rVV10 relaxation of a clean slab (80 atoms): 456 s on 16 vCPUs (AMD EPYC).", "search for sites and paths on the learned potential PET-OMat-S v1.0.0 (81 atoms): 82 s on 8 vCPUs (AMD EPYC).", "r²SCAN+rVV10 single points that steer the search in the DFT code, 4 runs (81 atoms): 20 to 22 s each on one H100.", "search for sites and paths on the learned potential PET-OMat-S v1.0.0, corrected to the DFT points so far, 3 runs (81 atoms): 111 to 198 s each on 8 vCPUs (AMD EPYC).", "r²SCAN+rVV10 points that settle a minimum, and its search for lower states, in the DFT code, 2 runs (81 atoms): 48 to 52 s each on one H100.", "r²SCAN+rVV10 points that settle a saddle, and its search for lower states, in the DFT code, 2 runs (81 atoms): 49 to 51 s each on one H100.", "r²SCAN+rVV10 single point of a clean slab, with the search for lower states, in the DFT code (80 atoms): 2,434 s on 16 vCPUs (Intel Xeon).", "r²SCAN+rVV10 states of a free atom in the DFT code (1 atoms): 39 s on 8 vCPUs (AMD EPYC).", "r²SCAN+rVV10 single points for the adatom's vibrations in the DFT code, 2 runs (81 atoms): 49 to 50 s each on one H100.", "PBEsol relaxation of a bulk metal in the DFT code (1 atoms): 8 s on 8 vCPUs (AMD EPYC).", "PBEsol relaxation of a clean slab, 2 runs (80 atoms): 26 to 237 s each on 16 vCPUs (AMD EPYC).", "PBEsol single point of a clean slab, with the search for lower states, in the DFT code (80 atoms): 247 s on 16 vCPUs (AMD EPYC).", "PBEsol states of a free atom in the DFT code (1 atoms): 10 s on 8 vCPUs (AMD EPYC).", "PBEsol points that settle a minimum, and its search for lower states, in the DFT code (81 atoms): 35 s on one H100.", "PBEsol points that settle a saddle, and its search for lower states, in the DFT code, 2 runs (81 atoms): 35 to 36 s each on one H100.", "RPBE relaxation of a bulk metal in the DFT code (1 atoms): 8 s on 8 vCPUs (AMD EPYC).", "RPBE relaxation of a clean slab, 2 runs (80 atoms): 24 to 261 s each on 16 vCPUs (AMD EPYC).", "RPBE single point of a clean slab, with the search for lower states, in the DFT code (80 atoms): 280 s on 16 vCPUs (AMD EPYC).", "RPBE states of a free atom in the DFT code (1 atoms): 13 s on 8 vCPUs (AMD EPYC).", "RPBE points that settle a minimum, and its search for lower states, in the DFT code (81 atoms): 31 s on one H100.", "RPBE points that settle a saddle, and its search for lower states, in the DFT code, 2 runs (81 atoms): 37 to 38 s each on one H100."]}